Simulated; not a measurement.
{"formula": "Ba3TiTa4O15", "space_group": "P4/mbm", "property": "Bader charges", "method": {"name": "r²SCAN, with Bader's analysis of the density", "program": "our DFT code", "known_error": "In our tests on over 100 crystals, our DFT code's and VASP's mean charges of an element differed by 0.01 e in the median, and by about 0.3 e at most, in perchlorates, where our DFT code's match a calculation with all the electrons."}, "notes": ["Sites are numbered by element in the order of the structure's list, and are given only where an element's atoms differ by 0.05 e or more.", "A Bader charge is not an oxidation state: in a salt it's usually smaller, and in an alloy it also counts how the atoms share the space.", "Our own script averages the atoms' charges, and gives any maximum of the density on a bond between two like atoms of a non-metal or metalloid to those atoms.", "The values leave out spin–orbit coupling.", "The remaining notes are on the crystal's structure and ground state.", "The gap in r²SCAN is typically 20 to 30% too narrow, by our tests."], "structure": {"cell": {"a": 12.592, "c": 3.952}, "sites": [["Ba", "2a", 0, 0, 0], ["Ba", "4g", 0.1638, 0.6638, 0], ["Ti", "2c", 0, 0.5, 0.5], ["Ta", "8j", 0.0742, 0.2166, 0.5], ["O", "2d", 0, 0.5, 0], ["O", "4h", 0.2813, 0.7813, 0.5], ["O", "8i", 0.0793, 0.2063, 0], ["O", "8j", 0.0056, 0.6554, 0.5], ["O", "8j", 0.0669, 0.8584, 0.5]], "relaxed_in": "r²SCAN", "starting_structure": "a calculated one from the Materials Project"}, "values": {"mean_charges_e": {"Ba": 1.63, "Ti": 2.38, "Ta": 3.04, "O": -1.3}, "charges_of_unlike_sites_e": {"Ba1": 1.57, "Ba2": 1.66, "O1": -1.22, "O2": -1.32, "O3": -1.3, "O4": -1.26, "O5": -1.34}, "mean_basin_volumes_Å3": {"Ba": 22.2, "Ti": 6.8, "Ta": 9.0, "O": 13.6}}, "ground_state": {"method": "r²SCAN", "program": "our DFT code", "energy_above_hull_meV_per_atom": 9, "magnetic_order": "none"}, "run_times": {"this_property": ["Our DFT code, r²SCAN single point with Bader charges (46 atoms, 90 k-points): 45 s on 16 vCPUs (Intel Xeon)."]}}